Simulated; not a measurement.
{"formula": "InGaIrO6", "space_group": "P-31c", "property": "altermagnetism and spin splitting", "method": {"name": "r²SCAN", "program": "dft", "known_error": "Its classing of a given order agreed with a second analysis for all 137 antiferromagnets in our tests, so it is as sure as the calculated order and structure."}, "notes": ["These values belong to the calculated collinear order, which may well not be the real one, and another order would have others.", "The values leave out spin–orbit coupling.", "The remaining notes are on the crystal's structure and ground state.", "The magnetic orders were compared without spin–orbit coupling, which is strong on Ir, and can change which is lowest.", "r²SCAN can choose the wrong magnetic order, or give one to a crystal that really has none."], "caution": "The crystal's structure or ground state is in some doubt; see the notes after the results.", "values": {"is_altermagnet": false, "largest_spin_moment_within_a_sphere_μB": 1.03}, "structure": {"cell": {"a": 5.084, "c": 9.082}, "sites": [["In", "2b", 0, 0, 0], ["Ga", "2c", "1/3", "2/3", 0.25], ["Ir", "2d", "2/3", "1/3", 0.25], ["O", "12i", 0.0061, 0.359, 0.6349]], "relaxed_in": "r²SCAN", "starting_structure": "a calculated one from the Alexandria database"}, "ground_state": {"method": "r²SCAN", "program": "dft", "energy_above_hull_meV_per_atom": 49, "magnetic_order": "antiferromagnetic", "kind_of_order_is_decided_in_this_method": false}, "notes_on_the_results": {"notes": ["In the calculated order, spins are opposed in 2/3 of the Ir–Ir pairs at 5.08 Å and in 2/3 at 5.41 Å. The real crystal's pattern can be another.", "It isn't an altermagnet, since a translation takes one spin's atoms to the other's, which makes the two spins' bands the same at every k-point. None of the orders that were searched is one.", "The remaining notes are on the crystal's structure and ground state.", "The magnetic order is undecided, since the states that were compared may fill their orbitals differently.", "Without a U, the gap in r²SCAN of a compound with moments on an open d shell can be several times too narrow."]}}